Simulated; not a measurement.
{"series": "Capture at the levels of Si_Al–N_i in wurtzite AlN", "what_changes": "the charge", "about": "These values are gathered from the members' own records, and the series may have further members that aren't given here. A pair of members is compared in the methods that have both. The methods disagree on it if two put it in opposite orders, each by more than any stated margin, and it's otherwise too close to tell if one is within that margin. Signs are counted likewise. A percentage is null where the mean size is within the margin. Agreement between methods doesn't show that they're right.", "quantities": [{"quantity": "the level above the valence band, in eV", "methods_and_checks": ["DFT, in supercells of 120 to 224 sites, with the screened hybrid HSE06, r²SCAN with 1/ε∞ of exact exchange (DD-r²SCAN), the middle-range hybrid HISS and plain r²SCAN. Each has its own band edges and its own curves, along the line between the two charges' minima. A small v is a vacancy. HSE06's levels passed their lab check, missing 55 measured ones, mostly in Si, Ge and GaN, by 0.13 eV on average (10% of the gap), while HISS's and r²SCAN's failed it. HSE06's differences within a host missed by 0.14 eV, nearly their own mean size, its only three in oxides were about 0.4 eV too shallow, and no gate oxide or silicon nitride was checked."], "members": [{"member": "(+2/+1)", "note": "Its own record has further notes.", "HSE06": 1.26, "DD-r²SCAN": 1.82, "HISS": 1.72, "r²SCAN": 0.77}, {"member": "(+1/0)", "HSE06": 1.74, "DD-r²SCAN": 2.23, "HISS": 2.18, "r²SCAN": 1.2}, {"member": "(0/-1)", "note": "-1 is never the stable charge.", "HSE06": 5.4, "DD-r²SCAN": 5.91, "HISS": 6.02, "r²SCAN": 4.74}], "agreement": {"margin": 0.03, "all methods": {"on_each_member's_sign": {"agree": 3, "disagree": 0}, "on_each_pair's_order": {"agree": 3, "disagree": 0}}, "DD-r²SCAN against HSE06": {"on_each_member's_sign": {"agree": 3, "disagree": 0}, "on_each_pair's_order": {"agree": 3, "disagree": 0}, "mean_difference": 0.52, "mean_absolute_difference_as_percent_of_the_mean_size": 18.6, "mean_absolute_difference_in_changes_between_members_as_percent_of_their_mean_size": 1.7}, "HISS against HSE06": {"on_each_member's_sign": {"agree": 3, "disagree": 0}, "on_each_pair's_order": {"agree": 3, "disagree": 0}, "mean_difference": 0.507, "mean_absolute_difference_as_percent_of_the_mean_size": 18.1, "mean_absolute_difference_in_changes_between_members_as_percent_of_their_mean_size": 4.3}, "r²SCAN against HSE06": {"on_each_member's_sign": {"agree": 3, "disagree": 0}, "on_each_pair's_order": {"agree": 3, "disagree": 0}, "mean_difference": -0.563, "mean_absolute_difference_as_percent_of_the_mean_size": 20.1, "mean_absolute_difference_in_changes_between_members_as_percent_of_their_mean_size": 4.1}}}, {"quantity": "the mean of the two charges' relaxation energies, in eV", "methods_and_checks": ["DFT, in supercells of 120 to 224 sites, with the screened hybrid HSE06, r²SCAN with 1/ε∞ of exact exchange (DD-r²SCAN), the middle-range hybrid HISS and plain r²SCAN. Each has its own band edges and its own curves, along the line between the two charges' minima. A small v is a vacancy. These missed their lab check: 20 in HSE06, mostly in GaN, were too large by 0.17 eV on average (53% of their mean), as an offset and not a factor, though changes within a host were good to 28%."], "members": [{"member": "(+2/+1)", "note": "Its own record has further notes. r²SCAN's rests on an extended curve.", "HSE06": 1.34, "DD-r²SCAN": 1.43, "HISS": 1.48, "r²SCAN": 1.23}, {"member": "(+1/0)", "HSE06": 1.05, "DD-r²SCAN": 1.12, "HISS": 1.16, "r²SCAN": 0.97}, {"member": "(0/-1)", "note": "-1 is never the stable charge. HSE06's, DD-r²SCAN's, HISS's and r²SCAN's rest on an extended curve.", "HSE06": 1.36, "DD-r²SCAN": 1.52, "HISS": 1.54, "r²SCAN": 1.36}], "agreement": {"margin": 0.03, "all methods": {"on_each_member's_sign": {"agree": 3, "disagree": 0}, "on_each_pair's_order": {"disagree": 0}}, "DD-r²SCAN against HSE06": {"on_each_member's_sign": {"agree": 3, "disagree": 0}, "on_each_pair's_order": {"disagree": 0}, "mean_difference": 0.107, "mean_absolute_difference_as_percent_of_the_mean_size": 8.5, "mean_absolute_difference_in_changes_between_members_as_percent_of_their_mean_size": 29.0}, "HISS against HSE06": {"on_each_member's_sign": {"agree": 3, "disagree": 0}, "on_each_pair's_order": {"disagree": 0}, "mean_difference": 0.143, "mean_absolute_difference_as_percent_of_the_mean_size": 11.5, "mean_absolute_difference_in_changes_between_members_as_percent_of_their_mean_size": 22.6}, "r²SCAN against HSE06": {"on_each_member's_sign": {"agree": 3, "disagree": 0}, "on_each_pair's_order": {"disagree": 0}, "mean_difference": -0.0633, "mean_absolute_difference_as_percent_of_the_mean_size": 5.1, "mean_absolute_difference_in_changes_between_members_as_percent_of_their_mean_size": 35.5}}}, {"quantity": "the classical barrier to capturing an electron, in eV, where the level is in the gap and the curves give one under 2.5", "methods_and_checks": ["DFT, in supercells of 120 to 224 sites, with the screened hybrid HSE06, r²SCAN with 1/ε∞ of exact exchange (DD-r²SCAN), the middle-range hybrid HISS and plain r²SCAN. Each has its own band edges and its own curves, along the line between the two charges' minima. A small v is a vacancy. These missed their lab check: half of 16 in HSE06 were 0.12 to 2.3 eV where the measured activation energy is under 0.09, so a high one doesn't show that the real capture is slow."], "members": [{"member": "(+2/+1)", "note": "Its own record has further notes. HSE06's is not found, as the level stops moving."}, {"member": "(+1/0)"}, {"member": "(0/-1)", "note": "-1 is never the stable charge."}]}, {"quantity": "the classical barrier to capturing a hole, in eV, where the level is in the gap and the curves give one under 2.5", "methods_and_checks": ["DFT, in supercells of 120 to 224 sites, with the screened hybrid HSE06, r²SCAN with 1/ε∞ of exact exchange (DD-r²SCAN), the middle-range hybrid HISS and plain r²SCAN. Each has its own band edges and its own curves, along the line between the two charges' minima. A small v is a vacancy. These missed their lab check: half of 16 in HSE06 were 0.12 to 2.3 eV where the measured activation energy is under 0.09, so a high one doesn't show that the real capture is slow."], "members": [{"member": "(+2/+1)", "note": "Its own record has further notes. DD-r²SCAN's and r²SCAN's rest on an extended curve.", "HSE06": 0.02, "DD-r²SCAN": 0.01, "HISS": 0.0}, {"member": "(+1/0)", "note": "r²SCAN's rests on an extended curve.", "r²SCAN": 0.03}, {"member": "(0/-1)", "note": "-1 is never the stable charge. HSE06's is over 2.5."}]}]}